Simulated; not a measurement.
{"formula": "Ga3AlO6", "space_group": "P-1", "property": "elastic stiffness", "method": {"name": "r²SCAN, from the stresses under strains of about 1% with the atoms relaxed, at 0 K", "program": "dft", "known_error": "In our tests of r²SCAN on semiconductors and insulators without moments, the bulk modulus was typically 6% from the measured one (167 crystals), and the shear modulus 4%, mostly too high (57)."}, "notes": ["The constants are the independent ones, in Voigt's notation, with x along a and y in the plane of a and b.", "The first three moduli are a polycrystal's, as Hill's means of Reuss's and Voigt's bounds, and they give the sound speeds and the Debye temperature. The hydrostatic bulk modulus is a single crystal's, in the limit of zero pressure. The minimum conductivity is Cahill's estimate of what vibrations alone would carry in the same solid fully disordered, at high temperature, and isn't the crystal's.", "An elastically stable crystal can still have unstable vibrations.", "The remaining notes are on the crystal's structure and ground state.", "The gap in r²SCAN is typically 20 to 30% too narrow, by our tests."], "values": {"bulk_modulus_GPa": 188, "shear_modulus_GPa": 87.6, "young_modulus_GPa": 228, "poisson_ratio": 0.3, "elastically_stable": true, "elastic_constants_GPa": {"C11": 369, "C12": 122, "C13": 81.2, "C22": 258, "C23": 147, "C33": 378, "C44": 84.3, "C55": 62.4, "C66": 108, "C14": -15.0, "C15": 0.1, "C16": 0.1, "C24": 20.0, "C25": 0.2, "C26": 0.3, "C34": -11.2, "C35": 0.1, "C36": 0.1, "C45": -0.2, "C46": 0.3, "C56": -23.4}, "density_g_per_cm3": 5.42, "hydrostatic_bulk_modulus_GPa": 187, "bulk_modulus_bounds_GPa": [187, 189], "shear_modulus_bounds_GPa": [80.7, 94.6], "universal_anisotropy_index": 0.87, "bulk_over_shear_modulus": 2.15, "young_moduli_along_x_y_z_GPa": [304, 169, 288], "linear_compressibilities_along_x_y_z_per_TPa": [1.63, 2.31, 1.4], "longitudinal_sound_speed_km_per_s": 7.5, "transverse_sound_speed_km_per_s": 4.02, "mean_sound_speed_km_per_s": 4.49, "debye_temperature_K": 617, "minimum_lattice_thermal_conductivity_W_per_m_K": 1.8}, "structure": {"cell": {"a": 6.001, "b": 6.244, "c": 6.498, "alpha": 71.31, "beta": 62.51, "gamma": 76.06}, "sites": [["Ga", "2i", 0.0764, 0.3186, 0.1892], ["Ga", "2i", 0.1054, 0.1787, 0.7049], ["Ga", "2i", 0.401, 0.8149, 0.2957], ["Al", "2i", 0.4206, 0.6808, 0.8207], ["O", "2i", 0.0618, 0.6551, 0.0613], ["O", "2i", 0.1294, 0.9929, 0.248], ["O", "2i", 0.2335, 0.3286, 0.3884], ["O", "2i", 0.2851, 0.6709, 0.6145], ["O", "2i", 0.3706, 0.998, 0.7633], ["O", "2i", 0.4497, 0.352, 0.9365]], "relaxed_in": "r²SCAN", "starting_structure": "an ordered model of a disordered alloy, made by putting other elements into a structure from the Materials Project or the Crystallography Open Database and relaxing it with the learned potential PET-OMat"}, "ground_state": {"method": "r²SCAN", "program": "dft", "energy_above_hull_meV_per_atom": 3, "magnetic_order": "none"}, "run_times": {"this_property": ["r²SCAN relaxation in a fixed cell for the elastic constants, 10 runs (20 atoms, 100 k-points): from 12 s (1 step) to 70 s (5 steps) on 4 vCPUs, summing to 7.9 min.", "r²SCAN relaxation in a fixed cell for the elastic constants, 2 runs (20 atoms, 100 k-points, 4 steps): 28 to 51 s each on 16 vCPUs (AMD EPYC).", "r²SCAN relaxation in a fixed cell for the elastic constants (20 atoms, 100 k-points, 5 steps): 4 s on one H100 GPU.", "Together these used 53 vCPU-minutes and 4 s of an H100."]}}